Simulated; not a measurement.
{"formula": "TlMnTiCl6", "space_group": "Cc", "property": "magnetic ordering temperature, exchange couplings and magnons", "method": {"name": "r²SCAN+U+rVV10 (U = 1.7 eV on Mn and 1.4 eV on Ti) fit to collinear orders' energies, with a classical Monte Carlo", "program": "The DFT code and UppASD 6.0.2", "known_error": "On oxides and fluorides with a U it was mostly too low, and came within a quarter of the measured ordering temperature for 7 of 9 in our first test but only 1 of 11 in a second, where it gave 0.1 to 2 times the measured one, and it was far too high for a ferromagnetic iodide."}, "notes": ["These values belong to the calculated collinear order, which may well not be the real one, and another order would have others.", "The couplings are from the energies of collinear orders, with the relaxed crystal held. 21 runs were made, in cells of up to 36 atoms. The k-meshes have 12 to 24 points.", "The Curie–Weiss temperature is much rougher than an ordering temperature, and can have the wrong sign where couplings compete.", "A coupling's neighbours are the number of such pairs that an atom of its first site has, on average.", "With a U the couplings and magnons may still be too strong. Classical spins order too low, which can hide that in the temperature.", "The values leave out spin–orbit coupling.", "The remaining notes are on the crystal's structure and ground state.", "The crystal's structure is within 0.1 Å of space group P-31c.", "In our tests on five chlorides and bromides, the gap in r²SCAN with a U was up to 1.5 eV too narrow.", "r²SCAN+U+rVV10 can choose the wrong magnetic order, or give one to a crystal that really has none.", "With a U, an order of the d orbitals can distort a crystal far more than it really does."], "caution": "Some of these results are doubtful; see the notes after them.", "values": {"curie_temperature_K": 3.3, "mean_field_temperature_K": 12, "curie_weiss_temperature_K": 4.7, "model_keeps_the_order": true, "magnon_bandwidth_meV": 7.7, "mean_spins_with_what_they_induce_μB": {"Mn": 5.0, "Ti": 1.0}, "chief_couplings": [{"pair": "Mn–Ti", "distance_Å": 3.73, "neighbours": 1, "J_meV": 1.47}, {"pair": "Mn–Ti", "distance_Å": 3.73, "neighbours": 1, "J_meV": 1.39}, {"pair": "Mn–Ti", "distance_Å": 3.78, "neighbours": 1, "J_meV": 0.31}, {"pair": "Ti–Ti", "distance_Å": 6.49, "neighbours": 2, "J_meV": -0.08}, {"pair": "Ti–Ti", "distance_Å": 6.49, "neighbours": 2, "J_meV": 0.07}]}, "structure": {"cell": {"a": 6.493, "b": 11.254, "c": 13.61, "beta": 90.1}, "sites": [["Tl", "4a", 0, 0.0005, 0], ["Mn", "4a", 0.0064, 0.3351, 0.75], ["Ti", "4a", 0.002, 0.3328, 0.25], ["Cl", "4a", 0.1247, 0.495, 0.144], ["Cl", "4a", 0.1813, 0.189, 0.1474], ["Cl", "4a", 0.1976, 0.1841, 0.6465], ["Cl", "4a", 0.3086, 0.3148, 0.3529], ["Cl", "4a", 0.3209, 0.3095, 0.856], ["Cl", "4a", 0.3756, 0.0068, 0.853]], "relaxed_in": "r²SCAN+U+rVV10 (U = 1.7 eV on Mn and 1.4 eV on Ti)", "starting_structure": "a calculated one from the Alexandria database"}, "ground_state": {"method": "r²SCAN+U+rVV10", "program": "dft", "energy_above_hull_meV_per_atom": 24, "magnetic_order": "ferromagnetic", "kind_of_order_is_decided_in_this_method": false}, "notes_on_the_results": {"notes": ["They are fitted to E = −Σ J e·e over pairs of unit vectors, so a positive J favours parallel spins. There are 12 couplings, out to 7.5 Å, which take in those of longer bonds. Of the couplings, 7 are too small to tell from none, and taken as none. The fit misses the energies by 0.03 meV per spin, where those energies span 3.2 meV per spin. With only 8 of the couplings it misses by 0.04, so the others may be standing in for something else, and the results are rough.", "All of one atom's couplings add up to: Mn +3.17, Ti +3.14 meV.", "In the model this order is stable against every small turn, so no spiral, canting or other order lies lower.", "In one direction its order has next to no stiffness, since its layers or chains are hardly coupled or since couplings cancel, and a lone layer or chain of such spins never quite orders. So the Monte Carlo's figure is only an estimate: the temperature at which the order spreads across the finite sample that was simulated, or across one of its layers. Whether and where the real crystal orders would depend on its anisotropy and on quantum fluctuations, which are left out.", "The magnons are from linear spin-wave theory without anisotropy, and some spins twist almost freely, at least in one direction, so no stiffness is given for the long waves.", "With the same couplings, quantum spins that all had one S would have mean-field and Curie–Weiss temperatures (S + 1)/S times as large as these classical ones. But the model's moments differ in size, and if the real spins do too, no such factor holds.", "The remaining notes are on the crystal's structure and ground state.", "The crystal's relaxation began in space group P-31c with 18 atoms in the primitive cell, and didn't keep that symmetry.", "The magnetic order is undecided, since the lowest states are too close to rank with confidence.", "The gap depends on the order: in r²SCAN+U+rVV10 and on the same k-points, another state, with opposed spins and no net moment, has a gap that is 0.07 eV wider."]}, "run_times": {"this_property": ["r²SCAN+U+rVV10 single point, 21 runs (spin-polarised): from 7 s (18 atoms, 24 k-points) to 95 s (36 atoms, 12 k-points) on 16 vCPUs, summing to 19 min.", "UppASD, classical Heisenberg Monte Carlo temperature scan with the model's ground state and spin waves (4 spins and 10 couplings per cell, supercells of some thousands of spins): 76 s on 16 vCPUs (AMD EPYC).", "Together these used 5.3 vCPU-hours."]}}